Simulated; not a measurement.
{"formula": "Ba3Lu4O9", "space_group": "R32", "property": "surface energy and band edges", "of": {"face": "(0 0 0 1)", "termination": "Lu, with 3 O at 1.16 Å beneath it as cut"}, "method": {"name": "r²SCAN on a slab, with HSE06 for the band edges that are marked so", "program": "dft", "known_error": "In our tests on ten faces, ionisation energies were on average 0.4 eV off in HSE06 and 0.8 in r²SCAN, and up to 1.1 and 1.7 too low (MgO), and seven faces' affinities 0.3 and 0.4 eV off on average, and up to 0.9 and 1.2; the surface energy is untested."}, "notes": ["The band edges are the crystal's own, and leave out the face's states in the gap.", "The cut breaks 19.2 Lu–O (2.36 Å) bonds per nm², for the two new faces together.", "The slab is bare and stoichiometric. A learned potential (PET-OMat) chose its cut and starting positions, from which r²SCAN relaxed it, with its middle held. A reconstruction may have been missed.", "The remaining notes are on the crystal's structure and ground state.", "The gap in r²SCAN is typically 20 to 30% too narrow, by our tests."], "caution": "Some of these results are doubtful; see the notes after them.", "structure": {"cell": {"a": 5.999, "c": 24.889}, "sites": [["Ba", "3a", 0, 0, 0], ["Ba", "6c", 0, 0, 0.4183], ["Lu", "6c", 0, 0, 0.157], ["Lu", "6c", 0, 0, 0.2819], ["O", "9d", 0.5498, 0, 0], ["O", "18f", 0.0121, 0.4611, 0.4436]], "relaxed_in": "r²SCAN", "starting_structure": "a calculated one from the Open Quantum Materials Database", "slab": {"atoms": 48, "thickness_A": 24.9, "surface_cell": {"a": 6.0, "b": 6.0, "gamma": 120.0}}}, "values": {"surface_energy_J_per_m2": 1.48, "ionisation_energy_eV": 2.07, "electron_affinity_eV": -1.53, "ionisation_energy_hse06_eV": 2.71, "electron_affinity_hse06_eV": -1.99, "gap_at_face_eV": 1.11, "empty_surface_states_below_conduction_bottom_eV": 2.49, "tensile_surface_stress_averaged_over_directions_N_per_m": -2.2, "outer_atoms_move_out_from_slab_middle_A": {"Lu": -0.38}}, "ground_state": {"method": "r²SCAN", "program": "dft", "energy_above_hull_meV_per_atom": 8, "magnetic_order": "none"}, "notes_on_the_results": {"notes": ["The lowest of the face's empty states lies only 0.96 eV under the vacuum level, and so may reach well outside the face.", "The remaining notes are on the crystal's structure and ground state.", "The crystal lies 8 meV per atom above another structure of this formula, one from the Materials Project in space group R3."]}, "run_times": {"this_property": ["The learned potential PET-OMat, first guess at the structure, which DFT may not use (16 atoms): 10 s on 4 vCPUs (AMD EPYC).", "The learned potential PET-OMat, screening and relaxations of candidate slabs, 3 runs (at most 128 atoms): from 66 s (1 face) to 11 min (14 faces) on 16 vCPUs (AMD EPYC), summing to 14 min.", "r²SCAN single point, 8 runs (cell with vacuum): from 18 s (48 atoms, 16 k-points) to 2.3 min (96 atoms, 8 k-points) on 16 vCPUs, summing to 7.2 min.", "r²SCAN single point, 7 runs: from 17 s (16 atoms, 48 k-points) to 47 s (32 atoms, 48 k-points) on 4 vCPUs (AMD EPYC), summing to 3.8 min.", "r²SCAN relaxation in a fixed cell, 7 runs (cell with vacuum): from 13 s (32 atoms, 9 k-points, 6 steps) to 1.9 min (96 atoms, 3 k-points, 7 steps) on 16 vCPUs, summing to 6.1 min.", "r²SCAN single point with band energies, 3 runs (cell with vacuum): from 30 s (48 atoms, 16 k-points, bands at 12 k-points) to 3.0 min (80 atoms, 12 k-points, bands at 29 k-points) on 16 vCPUs (AMD EPYC), summing to 5.0 min.", "r²SCAN single point with band energies, 2 runs (16 atoms, bands at 1 k-point): 9 s (25 k-points) and 9 s (36 k-points) on 4 vCPUs (AMD EPYC).", "HSE06 single point with band energies (16 atoms, 25 k-points, bands at 4 k-points): 35 s on 16 vCPUs (AMD EPYC).", "HSE06 single point, 3 runs (cell with vacuum): from 4.2 min (32 atoms, 9 k-points) to 31 min (48 atoms, 6 k-points) on 16 vCPUs (AMD EPYC), summing to 51 min.", "Together these used 23 vCPU-hours.", "These runs were for 4 cuts of its faces together."]}}